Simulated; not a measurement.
{"formula": "Ba2NbSbO6", "space_group": "Pmmn", "property": "Bader charges", "method": {"name": "r²SCAN, with Bader's analysis of the density", "program": "our DFT code", "known_error": "In our tests on over 100 crystals, our DFT code's and VASP's mean charges of an element differed by 0.01 e in the median, and by about 0.3 e at most, in perchlorates, where our DFT code's match a calculation with all the electrons."}, "notes": ["Sites are numbered by element in the order of the structure's list, and are given only where an element's atoms differ by 0.05 e or more.", "A Bader charge is not an oxidation state: in a salt it's usually smaller, and in an alloy it also counts how the atoms share the space.", "Our own script averages the atoms' charges, and gives any maximum of the density on a bond between two like atoms of a non-metal or metalloid to those atoms.", "The values leave out spin–orbit coupling.", "The remaining notes are on the crystal's structure and ground state.", "The gap in r²SCAN is typically 20 to 30% too narrow, by our tests."], "values": {"mean_charges_e": {"Ba": 1.62, "Nb": 2.78, "Sb": 1.94, "O": -1.32}, "charges_of_unlike_sites_e": {"O1": -1.33, "O2": -1.26, "O3": -1.38}, "mean_basin_volumes_Å3": {"Ba": 24.4, "Nb": 9.2, "Sb": 17.0, "O": 14.5}}, "structure": {"origin_choice": 2, "cell": {"a": 6.048, "b": 8.28, "c": 6.477}, "sites": [["Ba", "4e", 0.25, 0.5066, 0.2396], ["Nb", "2a", 0.25, 0.25, 0.769], ["Sb", "2b", 0.25, 0.75, 0.7797], ["O", "4e", 0.25, 0.0149, 0.8211], ["O", "4f", 0.0164, 0.25, 0.5835], ["O", "4f", 0.5004, 0.25, 0.0215]], "relaxed_in": "r²SCAN", "starting_structure": "a calculated one from the Alexandria database"}, "ground_state": {"method": "r²SCAN", "program": "our DFT code", "energy_above_hull_meV_per_atom": 90, "magnetic_order": "none"}, "run_times": {"this_property": ["Our DFT code, r²SCAN single point with Bader charges (20 atoms, 120 k-points): 35 s on 4 vCPUs (AMD EPYC)."]}}